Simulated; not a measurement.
{"formula": "La6PtAs2Se3", "space_group": "C2/m", "property": "Bader charges", "method": {"name": "r²SCAN+rVV10, with Bader's analysis of the density", "program": "our DFT code", "known_error": "In our tests on over 100 crystals, our DFT code's and VASP's mean charges of an element differed by 0.01 e in the median, and by about 0.3 e at most, in perchlorates, where our DFT code's match a calculation with all the electrons."}, "notes": ["A Bader charge is not an oxidation state: in a salt it's usually smaller, and in an alloy it also counts how the atoms share the space.", "Our own script averages the atoms' charges, and gives any maximum of the density on a bond between two like atoms of a non-metal or metalloid to those atoms.", "Electrons between the atoms, as in an electride, count as an atom's unless the density has a maximum there.", "The values leave out spin–orbit coupling."], "caution": "The crystal's structure or ground state is in some doubt; see the notes after the results.", "values": {"mean_charges_e": {"La": 1.61, "Pt": -1.87, "As": -1.77, "Se": -1.42}, "mean_basin_volumes_Å3": {"La": 23.0, "Pt": 35.4, "As": 34.3, "Se": 33.8}}, "structure": {"cell": {"a": 18.927, "b": 4.279, "c": 8.713, "beta": 103.38}, "sites": [["La", "4i", 0.1651, 0, 0.0882], ["La", "4i", 0.1685, 0, 0.5783], ["La", "4i", 0.4985, 0, 0.7617], ["Pt", "2a", 0, 0, 0], ["As", "4i", 0.3333, 0, 0.6658], ["Se", "2c", 0, 0, 0.5], ["Se", "4i", 0.3318, 0, 0.167]], "relaxed_in": "r²SCAN+rVV10", "starting_structure": "a calculated one from the Alexandria database"}, "ground_state": {"method": "r²SCAN+rVV10", "program": "our DFT code", "energy_above_hull_meV_per_atom": 41, "magnetic_order": "ferromagnetic", "kind_of_order_is_decided_in_this_method": false}, "notes_on_the_results": {"notes": ["The remaining notes are on the crystal's structure and ground state.", "The magnetic order is undecided, since the lowest states are too close to rank with confidence. DFT often gives a metal weak moments that the real one lacks, so this one's may not be real."]}, "run_times": {"this_property": ["Our DFT code, r²SCAN+rVV10 single point with Bader charges (12 atoms, 288 k-points, spin-polarised): 1.8 min on 16 vCPUs (AMD EPYC)."]}}